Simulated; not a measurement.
{"formula": "AuRh(SO4)2", "space_group": "C2/m", "property": "electric field gradients and quadrupole couplings", "method": {"name": "r²SCAN", "program": "dft", "known_error": "These runs use's own PAW data, which differ from the ground state's."}, "notes": ["The gradients are for atoms at rest. Vzz is the tensor's principal value of largest size. A coupling is the size of eQVzz/h, for the isotope's tabulated quadrupole moment Q (Stone, IAEA, INDC(NDS)-0833, 2021). A site's number counts its element's sites in the structure's order.", "Spin–orbit coupling is left out, which can move the gradients at and beside Au. In our tests it moved some heavy elements' by next to nothing, and Bi's in Bi₂Se₃ by over half.", "The remaining notes are on the crystal's structure and ground state.", "In our tests on compounds of Rh, Ir, Pd, Pt or Au with oxygen or a halogen, the gap in r²SCAN was typically 30 to 50% narrower than HSE06's, which may itself be too wide.", "With spin–orbit coupling a gap in r²SCAN is usually too narrow, so it needn't be nearer the real one than the gap without."], "values": {"sites": {"Au": {"Vzz_1e21_V_per_m2": -21.1, "asymmetry": 0.36, "Vzz_axis": "towards a neighbouring O", "isotope": "197Au", "quadrupole_coupling_size_MHz": 280, "highest_NQR_line_MHz": 143}, "Rh": {"Vzz_1e21_V_per_m2": 2.95, "asymmetry": 0.33}, "S": {"Vzz_1e21_V_per_m2": 1.65, "asymmetry": 0.48, "isotope": "33S", "quadrupole_coupling_size_MHz": 2.77, "highest_NQR_line_MHz": 1.44}, "O1": {"Vzz_1e21_V_per_m2": 15.4, "asymmetry": 0.32, "isotope": "17O", "quadrupole_coupling_size_MHz": 9.54, "highest_NQR_line_MHz": 2.81}, "O2": {"Vzz_1e21_V_per_m2": 15.4, "asymmetry": 0.44, "isotope": "17O", "quadrupole_coupling_size_MHz": 9.52, "highest_NQR_line_MHz": 2.76}, "O3": {"Vzz_1e21_V_per_m2": 15.0, "asymmetry": 0.54, "isotope": "17O", "quadrupole_coupling_size_MHz": 9.27, "highest_NQR_line_MHz": 2.65}}}, "structure": {"cell": {"a": 8.079, "b": 5.206, "c": 8.03, "beta": 98.53}, "sites": [["Au", "2a", 0, 0, 0], ["Rh", "2c", 0, 0, 0.5], ["S", "4i", 0.3324, 0, 0.3069], ["O", "4i", 0.2349, 0, 0.1384], ["O", "4i", 0.2383, 0, 0.4507], ["O", "8j", 0.0578, 0.268, 0.6831]], "relaxed_in": "r²SCAN", "starting_structure": "a calculated one from the Alexandria database"}, "ground_state": {"method": "r²SCAN", "program": "dft", "energy_above_hull_meV_per_atom": 67, "magnetic_order": "none"}, "notes_on_the_results": {"notes": ["By Löwdin's projections in the DFT code, Au's d orbitals hold 9.67 electrons, and dxy + dx²−y² − (dxz + dyz)/2 − dz² is +0.30, with z along the axis of Vzz. These counts move charge from anions to cations, so they compare only between sites with like neighbours, and to about 0.03 electron. A positive imbalance makes Vzz more positive, but uneven p orbitals, which aren't counted, often outweigh it.", "The gradient at Au is less sure than the known error says. Those of linear gold(I) were 11 to 38% too small, and those of square-planar gold(III) up to 1.9 mm/s off, most of all where the measured one is near zero."]}, "run_times": {"this_property": ["r²SCAN single point with electric field gradients (12 atoms, 256 k-points): 31 s on 4 vCPUs (Intel Xeon).", "r²SCAN single point (12 atoms, 256 k-points): 19 s on 4 vCPUs (AMD EPYC).", "Together these used 3.3 vCPU-minutes."]}}